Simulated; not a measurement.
{"formula": "La5Pt4AuAl15", "space_group": "I4mm", "property": "electric field gradients and quadrupole couplings", "method": {"name": "r²SCAN", "program": "dft", "known_error": "These runs use's own PAW data, which differ from the ground state's."}, "notes": ["The gradients are for atoms at rest. Vzz is the tensor's principal value of largest size. A coupling is the size of eQVzz/h, for the isotope's tabulated quadrupole moment Q (Stone, IAEA, INDC(NDS)-0833, 2021). A site's number counts its element's sites in the structure's order.", "Spin–orbit coupling is left out, which can move the gradients at and beside Pt and Au. In our tests it moved some heavy elements' by next to nothing, and Bi's in Bi₂Se₃ by over half."], "caution": "Some of these results are doubtful; see the notes after them.", "values": {"sites": {"La1": {"Vzz_1e21_V_per_m2": 6.39, "asymmetry": 0.0, "isotope": "139La", "quadrupole_coupling_size_MHz": 31.8, "highest_NQR_line_MHz": 6.82}, "La2": {"Vzz_1e21_V_per_m2": 8.35, "asymmetry": 0.0, "isotope": "139La", "quadrupole_coupling_size_MHz": 41.6, "highest_NQR_line_MHz": 8.92}, "La3": {"Vzz_1e21_V_per_m2": 8.55, "asymmetry": 0.0, "isotope": "139La", "quadrupole_coupling_size_MHz": 42.6, "highest_NQR_line_MHz": 9.12}, "La4": {"Vzz_1e21_V_per_m2": 8.19, "asymmetry": 0.0, "isotope": "139La", "quadrupole_coupling_size_MHz": 40.8, "highest_NQR_line_MHz": 8.74}, "La5": {"Vzz_1e21_V_per_m2": 8.17, "asymmetry": 0.0, "isotope": "139La", "quadrupole_coupling_size_MHz": 40.7, "highest_NQR_line_MHz": 8.72}, "Pt1": {"Vzz_1e21_V_per_m2": null}, "Pt2": {"Vzz_1e21_V_per_m2": 2.52, "asymmetry": 0.0}, "Pt3": {"Vzz_1e21_V_per_m2": 2.4, "asymmetry": 0.0}, "Pt4": {"Vzz_1e21_V_per_m2": null}, "Au": {"Vzz_1e21_V_per_m2": 1.09, "asymmetry": 0.0, "Vzz_axis": "along c (towards a neighbouring Al)", "isotope": "197Au", "quadrupole_coupling_size_MHz": 14.4, "highest_NQR_line_MHz": 7.2}, "Al1": {"Vzz_1e21_V_per_m2": -1.0, "asymmetry": 0.0, "isotope": "27Al", "quadrupole_coupling_size_MHz": 3.54, "highest_NQR_line_MHz": 1.06}, "Al2": {"Vzz_1e21_V_per_m2": -0.85, "asymmetry": 0.0, "isotope": "27Al", "quadrupole_coupling_size_MHz": 3.01, "highest_NQR_line_MHz": 0.902}, "Al3": {"Vzz_1e21_V_per_m2": null}, "Al4": {"Vzz_1e21_V_per_m2": -0.9, "asymmetry": 0.0, "isotope": "27Al", "quadrupole_coupling_size_MHz": 3.2, "highest_NQR_line_MHz": 0.96}, "Al5": {"Vzz_1e21_V_per_m2": -1.17, "asymmetry": 0.0, "isotope": "27Al", "quadrupole_coupling_size_MHz": 4.15, "highest_NQR_line_MHz": 1.25}, "Al6": {"Vzz_1e21_V_per_m2": 2.79, "asymmetry": 0.03, "isotope": "27Al", "quadrupole_coupling_size_MHz": 9.89, "highest_NQR_line_MHz": 2.97}, "Al7": {"Vzz_1e21_V_per_m2": 2.85, "asymmetry": 0.01, "isotope": "27Al", "quadrupole_coupling_size_MHz": 10.1, "highest_NQR_line_MHz": 3.03}, "Al8": {"Vzz_1e21_V_per_m2": 2.86, "asymmetry": 0.02, "isotope": "27Al", "quadrupole_coupling_size_MHz": 10.1, "highest_NQR_line_MHz": 3.04}, "Al9": {"Vzz_1e21_V_per_m2": 2.9, "asymmetry": 0.01, "isotope": "27Al", "quadrupole_coupling_size_MHz": 10.3, "highest_NQR_line_MHz": 3.08}, "Al10": {"Vzz_1e21_V_per_m2": 2.19, "asymmetry": 0.72, "isotope": "27Al", "quadrupole_coupling_size_MHz": 7.77, "highest_NQR_line_MHz": 2.15}}}, "structure": {"cell": {"a": 4.362, "c": 53.88}, "sites": [["La", "2a", 0, 0, 0], ["La", "2a", 0, 0, 0.1988], ["La", "2a", 0, 0, 0.3979], ["La", "2a", 0, 0, 0.5994], ["La", "2a", 0, 0, 0.7987], ["Pt", "2a", 0, 0, 0.0712], ["Pt", "2a", 0, 0, 0.2704], ["Pt", "2a", 0, 0, 0.6709], ["Pt", "2a", 0, 0, 0.8701], ["Au", "2a", 0, 0, 0.4714], ["Al", "2a", 0, 0, 0.1169], ["Al", "2a", 0, 0, 0.3161], ["Al", "2a", 0, 0, 0.5182], ["Al", "2a", 0, 0, 0.7166], ["Al", "2a", 0, 0, 0.9157], ["Al", "4b", 0, 0.5, 0.0486], ["Al", "4b", 0, 0.5, 0.1482], ["Al", "4b", 0, 0.5, 0.2478], ["Al", "4b", 0, 0.5, 0.3474], ["Al", "4b", 0, 0.5, 0.4466]], "relaxed_in": "r²SCAN", "starting_structure": "a guess, made by putting other elements into another crystal's structure, and relaxing or resizing it with learned potentials"}, "ground_state": {"method": "r²SCAN", "program": "dft", "energy_above_hull_meV_per_atom": 0, "magnetic_order": "none"}, "notes_on_the_results": {"notes": ["In 10²¹ V/m², Vzz comes out as +0.78 (asymmetry 0.00) at Pt1, +0.94 (asymmetry 0.00) at Pt4 and −0.15 (asymmetry 0.00) at Al3. That isn't given as a value, since it changes much with the k-points.", "At Au, a coarser mesh of k-points changes the gradient by 8%.", "By Löwdin's projections in the DFT code, Au's d orbitals hold 9.53 electrons, and dxy + dx²−y² − (dxz + dyz)/2 − dz² is 0.00, with z along the axis of Vzz. These counts move charge from anions to cations, so they compare only between sites with like neighbours, and to about 0.03 electron. A positive imbalance makes Vzz more positive, but uneven p orbitals, which aren't counted, often outweigh it.", "The gradient at Pt2 and Pt3 is what is left of large parts that cancel.", "The gradient at Au is less sure than the known error says. Those of linear gold(I) were 11 to 38% too small, and those of square-planar gold(III) up to 1.9 mm/s off, most of all where the measured one is near zero.", "At La1, La2, La3, La4, La5, Pt2, Pt3, Al1, Al2, Al4, Al5, Al6, Al7, Al8, Al9 and Al10, a coarser mesh of k-points may change the gradient by up to a quarter, or by 0.04 × 10²¹ V/m² where it is small.", "We haven't compared a gradient at Pt2 and Pt3 with measurement, so the known error doesn't cover it."]}, "run_times": {"this_property": ["r²SCAN single point with electric field gradients (25 atoms, 225 k-points): 49 s on 4 vCPUs (Intel Xeon).", "r²SCAN single point with electric field gradients on a coarser k-mesh as a check (25 atoms, 121 k-points): 4.0 min on 4 vCPUs (Intel Xeon).", "r²SCAN single point (25 atoms, 169 k-points): 30 s on 16 vCPUs (AMD EPYC).", "Together these used 27 vCPU-minutes."]}}